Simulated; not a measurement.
{"formula": "V2O5", "space_group": "C2/m", "property": "band gap under pressure", "method": {"name": "r²SCAN, from cells of slightly less and more volume with the shape and atoms relaxed, at 0 K", "program": "dft", "known_error": "In our tests of r²SCAN on nine mostly stiff crystals without moments, the gap's dE/d ln V was on average 1.0 eV from the measured one and its dE/dP 7 meV per GPa, though a soft crystal's error per GPa can be many times that."}, "notes": ["The remaining notes are on the crystal's structure and ground state.", "The gap in r²SCAN is typically 20 to 30% too narrow, by our tests."], "caution": "The crystal's structure or ground state is in some doubt; see the notes after the results.", "values": {"gap_slope_with_pressure_meV_per_GPa": -48.2, "gap_slope_with_log_volume_eV": 2.37, "least_direct_gap_slope_with_log_volume_eV": 1.85, "hydrostatic_bulk_modulus_GPa": 49.1}, "measured": ["Measured on V2O5 (Pmmn): bulk modulus 50 GPa."], "structure": {"cell": {"a": 15.451, "b": 3.565, "c": 10.154, "beta": 110.54}, "sites": [["V", "4i", 0.1171, 0, 0.1145], ["V", "4i", 0.2907, 0, 0.414], ["V", "4i", 0.3398, 0, 0.1114], ["O", "2a", 0, 0, 0], ["O", "4i", 0.1123, 0, 0.2672], ["O", "4i", 0.1825, 0, 0.9438], ["O", "4i", 0.2439, 0, 0.5744], ["O", "4i", 0.2672, 0, 0.2235], ["O", "4i", 0.3637, 0, 0.9258], ["O", "4i", 0.3978, 0, 0.4792], ["O", "4i", 0.4404, 0, 0.2202]], "relaxed_in": "r²SCAN", "starting_structure": "a calculated one from the Materials Project"}, "ground_state": {"method": "r²SCAN", "program": "dft", "energy_above_hull_meV_per_atom": 35, "band_gap_eV": 1.78, "magnetic_order": "none"}, "notes_on_the_results": {"notes": ["With 2% less and more volume (steps of 0.02 in ln V), and the shape and atoms relaxed, the pressure changes by +1.07 and −0.89 GPa, which is a bulk modulus of 49.1 GPa. Each 1% of volume changes a by 0.62%, b by 0.00% and c by 0.30%, and the angles too.", "The r²SCAN gap changes by −46 meV when squeezed and by +48 meV when stretched, so dE/d ln V is 2.37 eV and dE/dP is −48.2 meV per GPa.", "The least direct gap changes by −37 meV when squeezed and by +37 meV when stretched, so its dE/d ln V is 1.85 eV and its dE/dP is −37.7 meV per GPa.", "The remaining notes are on the crystal's structure and ground state.", "The crystal lies 35 meV per atom above another structure of this formula, one from our own calculations in space group P4/n.", "Another structure of this formula, a measured one (COD 2020756) in space group Pmmn, lies 23 meV per atom below the crystal."]}, "run_times": {"this_property": ["r²SCAN relaxation in a fixed cell, 7 runs (21 atoms, 180 k-points): from 15 s (2 steps) to 33 s (6 steps) on 16 vCPUs (AMD EPYC), summing to 3.0 min.", "r²SCAN single point with band energies, 3 runs (21 atoms, 60 k-points): from 9 s (bands at 61 k-points) to 13 s (bands at 58 k-points) on 16 vCPUs (AMD EPYC), summing to 33 s.", "Together these used 57 vCPU-minutes."]}}